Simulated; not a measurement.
{"formula": "Co2NiPd6", "space_group": "Fmmm", "property": "relaxed structure and formation energy", "method": {"name": "r²SCAN", "program": "dft", "known_error": "On magnetic metals in our tests, it missed measured formation enthalpies by 0.08 eV per atom and volumes by 2% on average. Its competing phases and elements may have used any of our builds. Put on one zero, their energies agreed within 0.13 meV per atom in nine of ten, but about one magnetic run in fifty ended in another state."}, "notes": ["A learned potential took the relaxation's first steps, and DFT finished it. No distortion of lower symmetry was looked for, except any that an order of spins or orbitals brings, so the crystal may be unstable against one.", "The hull is built from a list of measured and predicted phases of these elements, in the same method. Most of those were relaxed by a learned potential and then loosely by DFT, which in a few left the potential's cell as it was.", "In our tests the cohesive energies of 22 transition metals missed by 0.4 eV per atom on average, and a compound carries its elements' errors in proportion.", "The states at the Fermi level are averaged over about 0.1 eV.", "A label such as Pd1 counts that element's sites, in the structure's order.", "The formation energy is relative to ferromagnetic fcc Co (lower in r²SCAN than its usual form), ferromagnetic fcc Ni and fcc Pd (ferromagnetic in r²SCAN, unlike the real metal; the moments lower that metal by about 10 meV per Pd atom).", "Our list of phases has no other structure of this formula, so none was compared.", "r²SCAN puts the magnetic metals Cr, Fe and Co too low in energy beside many of their compounds, so one that has been made can seem unstable, most of all where that element is among its competing phases. In our tests, the formation energies of CoSb, Co₂P, Zr₂Co, HfCo₂, FeGe, FeSi and Cr₃Si lay about 0.1 to 0.2 eV per atom above measured ones, but those of Pt's alloys with Cr or Fe (CrPt₃, FePt, FePt₃ and Fe₃Pt) lay about as far below.", "r²SCAN can give a metal moments that are too large, or that the real one lacks, and can choose the wrong order."], "values": {"formation_energy_eV_per_atom": -0.026, "energy_above_hull_meV_per_atom": 0, "cohesive_energy_eV_per_atom": 4.33, "band_gap_eV": 0.0, "states_at_fermi_level_per_eV_per_atom": 0.8, "unenhanced_sommerfeld_coefficient_mJ_per_K2_per_mol_of_atoms": 1.9, "density_g_per_cm3": 10.93, "volume_Å3_per_atom": 13.76, "magnetic_order": "ferromagnetic", "kind_of_order_is_decided_in_this_method": true, "net_moment_μB_per_formula_unit": 7.01, "dimensions_of_bonding": 3, "is_polar": false, "nearest_neighbours_Å": {"Co–Pd": 2.61, "Ni–Pd": 2.61}, "neighbours": {"Co": "8 Pd at 2.61 Å, 2 Ni at 2.71 Å and 2 Co at 2.72 Å [cuboctahedron]", "Ni": "8 Pd at 2.61 Å and 4 Co at 2.71 Å [cuboctahedron]", "Pd1": "2 Co at 2.61 Å, 2 Ni at 2.61 Å and 8 Pd (4 at 2.72, 2 at 2.82 and 2 at 2.83 Å) [cuboctahedron]", "Pd2": "3 Co at 2.61 Å, 1 Ni at 2.61 Å and 8 Pd at 2.71 to 2.83 Å [cuboctahedron]"}, "shortest_distances_of_other_pairs_Å": {"Ni–Ni": 3.83}, "lowest_mixture_of_other_formulas": [{"formula": "CoPd2", "space_group": "I4/mmm", "share_of_atoms": 0.6, "formation_energy_eV_per_atom": -0.025, "structure_is_from": "Alexandria"}, {"formula": "NiPd3", "space_group": "P4/mmm", "share_of_atoms": 0.356, "formation_energy_eV_per_atom": -0.023, "structure_is_by_analogy": true}, {"formula": "CoNi", "space_group": "Pmma", "share_of_atoms": 0.044, "formation_energy_eV_per_atom": -0.024, "structure_is_from": "our own calculations"}], "energy_above_that_mixture_meV_per_atom": -2}, "structure": {"cell": {"a": 3.833, "b": 11.21, "c": 11.528}, "sites": [["Co", "8i", 0, 0, 0.3338], ["Ni", "4a", 0, 0, 0], ["Pd", "8h", 0, 0.3423, 0], ["Pd", "16m", 0, 0.1575, 0.1669]], "relaxed_in": "r²SCAN", "before_relaxation": {"source": "a guess, made by putting other elements into another crystal's structure, and relaxing or resizing it with learned potentials", "space_group": "Fmmm", "cell": {"a": 3.859, "b": 11.12, "c": 11.579}, "sites": [["Co", "8i", 0, 0, 0.3315], ["Ni", "4a", 0, 0, 0], ["Pd", "8h", 0, 0.3426, 0], ["Pd", "16m", 0, 0.1575, 0.1667]]}}, "notes_on_the_results": {"notes": ["The relaxed crystal is itself among the listed phases, one built by analogy with a form of Fe₂NiPd₆."]}, "run_times": {"relaxation_and_ground_state": ["The learned potential PET-OMat, first guess at the structure, which DFT may not use (9 atoms): 8 s on 4 vCPUs (Intel Xeon).", "r²SCAN single point, 8 runs (9 atoms): from 16 s (81 k-points, spin-polarised) to 39 s (375 k-points, spin-polarised, light settings) on 4 vCPUs (AMD EPYC), summing to 3.6 min.", "r²SCAN single point, 15 runs (spin-polarised): from 13 s (18 atoms, 180 k-points, light settings) to 2.7 min (36 atoms, 324 k-points) on 16 vCPUs (AMD EPYC), summing to 11 min.", "r²SCAN relaxation, 3 runs (spin-polarised): from 17 s (9 atoms, 375 k-points, 5 steps) to 63 s (18 atoms, 324 k-points, 5 steps) on 16 vCPUs (AMD EPYC), summing to 2.1 min.", "r²SCAN single point with band energies (9 atoms, 1,296 k-points, bands at 259 k-points, spin-polarised): 39 s on 16 vCPUs (AMD EPYC).", "Together these used 4.0 vCPU-hours."]}}